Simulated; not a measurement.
{"defect": "P in place of Ga (an antisite)", "place": "7.6 Å into the In₀.₅Ga₀.₅P from interface 2, the (001) interface of In₀.₅Ga₀.₅P under GaAs", "stack": "In₀.₅Ga₀.₅P on GaAs(001)", "series": ["P on the Ga site of In₀.₅Ga₀.₅P in a stack of In₀.₅Ga₀.₅P on GaAs(001), by its depth at interface 1, the (001) interface of GaAs under In₀.₅Ga₀.₅P"], "model": "The clean cell has 192 atoms and is 11.3 × 11.3 Å in the plane. It repeats 18 Å of GaAs and 16 Å of In₀.₅Ga₀.₅P, with no vacuum. The cell is a coherent (001) superlattice of 18 Å of GaAs and 16 Å of In₀.₅Ga₀.₅P, with GaAs's r²SCAN lattice constant in the plane (a = 5.668 Å). The In₀.₅Ga₀.₅P is compressed by 0.2%. An alloy is ordered, so that each site's four neighbours have their sublattice's mean composition, and its band edges differ somewhat from a random one's. Both interfaces have Ga–P bonds. It was built from the ideal lattices, and r²SCAN relaxed its atoms and its period.", "method": "Plane-wave PAW DFT in our DFT code, with waves that fade out about a cutoff of 510 eV and end at 561, the one k-point (¼, ¼, ¼) and 0.01 eV of Gaussian smearing. The meta-GGA r²SCAN and the screened hybrid HSE06 each relaxed all the atoms, at a fixed lattice. The learned potential PET-MAD, which knows no charge, relaxed 46 starts near this site and proposed 16 forms. Rough neutral single points, and then the relaxed states' orbitals, suggested which charges could be stable with the Fermi level between about -0.4 and 1.5 eV on HSE06's scale below. No charge past ±4 was tried, nor past ±2 in a cell that differs from the clean one only by an O atom or an added H. r²SCAN relaxed the likeliest forms, and some that were built by rule, with the charge +2, +1, 0, −1 or −2. In each charge that it held, it also relaxed any new form among the lowest two that another learned potential found from those forms and 32 or more distortions. That search had two rounds, whose starts and forms are counted together, repeats included. The second had more and other distortions, and handed up to twice as many forms to r²SCAN. HSE06 relaxed the lowest of them and further starts, with the charge +2, +1, 0, −1 or −2. Each charge's lowest state was then solved again, in every functional, with a free spin and a search for lower electronic states. A charge counts only if it stays at the defect. Its periodic images are removed by this study's own solution of Komsa and Pasquarello's model, with a Gaussian charge and a fitted dipole between layers of calculated permittivity, lined up at the far atoms. As a check, HSE06 relaxed each state again in a cell of twice the area, without that search. A layer's band edges are calculated apart, in the same functional on a k-mesh, and lined up by the potential at its inner atoms. They are the bulk material's, and lack a thin layer's confinement, though a monolayer's are those of the lone sheet. A crystal's have r²SCAN's shift from spin–orbit coupling, which nothing else has, and a glass's lie in the tails of its bands. No energy has vibrations or temperature.", "known_errors": "Against 10 measured levels of dangling bonds at Si and SiC under SiO₂, HSE06 was 0.58 eV off on average (28% of the gap). That failed our check, as it did no better between like cases than predicting no change. On Si its +1/0 levels were on average 0.31 eV too low (28%), and its 0/−1 levels 0.13 eV too high (12%). On SiC those of a C adatom over a second-layer C, which may not be the measured centre, were 2.01 eV too high (62%). Against 46 measured levels of main-group defects in bulk crystals, placed in the middle of such stacks' channels, HSE06 gave a value for 43, and was 0.13 eV off on average (7% of the gap). That missed our marks, but beat predicting no change between like cases. Against 24 measured levels of transition metals placed likewise, HSE06 was 0.18 eV off on average (13% of the gap). That passed our check. Against 7 measured valence offsets of heterojunctions, HSE06 was 0.12 eV off on average (23% of their size). That missed our marks, but beat predicting no change between like cases. HSE06's isotropic hyperfine couplings were a median of 22% from 9 measured ones. That missed our marks, but beat predicting no change between like cases. A 4×4 k-mesh moved r²SCAN's formation energies of seven defects by up to 0.03 eV (about 1%) in a stack on Si that is 12 Å wide, and a Si vacancy's by 0.18 eV (about 5%) in one of 11 Å. The search for forms had one round unless the method says two, and it can miss a lower one, above all in a glass. After one round, a harder search put some charge over 0.1 eV lower in r²SCAN in 18 of 70 random defects, by 0.55 eV on average (19% of those formation energies) and up to 1.3. After two, a third round did so in 8 of 50 others, by 0.47 eV on average (23% of those formation energies) and up to 1.0. A state with fewer than two unpaired electrons had our DFT code's light search for lower electronic states, and its standard one lowered none of 180 such states. In 139 defects, VASP's r²SCAN levels on the same structures differed by 0.02 eV on average (0.8% of the first layer's HSE06 gap).", "notes": ["At a level outside the gap of GaAs, one of the two charges would in time give its carrier to those bands. It stays at the defect here, since this thin cell's gap is wider or its own atoms hold it."], "conventions": "Edges, levels and orbitals count from each functional's own valence edge of GaAs, where that layer comes nearest to the defect. A formation energy has the Fermi level there, and exchanges atoms with black P and α-Ga. A solid element has its r²SCAN structure, a dense k-mesh, and no spin unless it's Cr, Mn, Fe, Co or Ni. A hybrid's energy for a metal is a doubtful zero, as the program often warned there of an unstable state, and its search lowered Co and Ni by 0.1 to 0.3 eV an atom. Atoms keep their numbers in the clean stack. The near atoms' places count from the defect's centre, with z across the layers. Each is at its periodic image nearest that, so a bond may cross the cell's edge. An IAO charge is an atom's charge in our DFT code's intrinsic atomic orbitals. A distortion includes any shift of whole layers against each other, which so small a cell can exaggerate.", "the_site_in_the_clean_stack_in_HSE06": {"atoms": [{"atom": "Ga151", "bonds_angstrom": ["P 2.388", "P 2.388", "P 2.388", "P 2.388"], "bond_angles_degrees": [106.9, 107.5, 107.5, 107.5, 113.8, 113.8], "iao_charge": 0.16}]}, "band_edges_eV": {"HSE06": {"GaAs": {"valence": 0.0, "conduction": 1.25}, "In₀.₅Ga₀.₅P": {"valence": -0.36, "conduction": 1.4}}, "HISS": {"GaAs": {"valence": 0.0, "conduction": 1.62}, "In₀.₅Ga₀.₅P": {"valence": -0.39, "conduction": 1.76}}, "TASK": {"GaAs": {"valence": 0.0, "conduction": 1.56}, "In₀.₅Ga₀.₅P": {"valence": -0.33, "conduction": 1.79}}, "r²SCAN": {"GaAs": {"valence": 0.0, "conduction": 0.85}, "In₀.₅Ga₀.₅P": {"valence": -0.31, "conduction": 1.05}}, "G₀W₀ from HSE06, in the bulk crystal, on HSE06's scale, with no like correction to the defect's levels": {"known_error": "G₀W₀'s edges aren't shown to be better than the hybrids'. It has no vertex terms or vibrations, its gap of Si is 1.41 eV, or 26% over the 1.12 measured at room temperature, and a start from r²SCAN made seven crystals' gaps 6 to 15% narrower.", "GaAs": {"valence": -0.58, "conduction": 0.91}, "In₀.₅Ga₀.₅P": {"valence": -0.95, "conduction": 1.04}}}, "lowest held charges as the Fermi level rises through the gap of GaAs": {"HSE06": ["+2", "+1", "0"], "HISS": ["+2", "+1", "0", "−1"], "TASK": ["+2", "+1", "0", "−1"], "r²SCAN": ["+2", "+1", "0"]}, "charge_transition_levels": [{"charges": "+2/+1", "eV": {"HSE06": 0.5, "HISS": 0.65, "TASK": 0.44, "r²SCAN": 0.25}, "against GaAs": {"in the gap": ["HSE06", "HISS", "TASK", "r²SCAN"]}, "in_HSE06": {"both_charges_can_be_the_lowest": true, "mass_weighted_distortion_angstrom_root_u": 3.8, "from the edges of GaAs, eV": {"over_valence": 0.5, "under_conduction": 0.74}, "from the edges of In₀.₅Ga₀.₅P, eV": {"over_valence": 0.86, "under_conduction": 0.9}, "at the fixed atoms of charge +2": {"vertical_level_eV": 0.82, "relaxation_energy_eV": 0.31}, "at the fixed atoms of charge +1": {"vertical_level_eV": 0.0, "relaxation_energy_eV": 0.5}, "eV in a cell of twice the area": 0.53}}, {"charges": "+1/0", "eV": {"HSE06": 0.62, "HISS": 0.8, "TASK": 0.57, "r²SCAN": 0.41}, "against GaAs": {"in the gap": ["HSE06", "HISS", "TASK", "r²SCAN"]}, "in_HSE06": {"both_charges_can_be_the_lowest": true, "mass_weighted_distortion_angstrom_root_u": 4.5, "from the edges of GaAs, eV": {"over_valence": 0.62, "under_conduction": 0.63}, "from the edges of In₀.₅Ga₀.₅P, eV": {"over_valence": 0.97, "under_conduction": 0.78}, "at the fixed atoms of charge +1": {"vertical_level_eV": 0.91, "relaxation_energy_eV": 0.29}, "at the fixed atoms of charge 0": {"vertical_level_eV": 0.29, "relaxation_energy_eV": 0.33}, "eV in a cell of twice the area": 0.65}}, {"charges": "0/−1", "eV": {"HSE06": 1.35, "HISS": 1.55, "TASK": 1.24, "r²SCAN": 1.05}, "against GaAs": {"over the conduction edge": ["HSE06", "r²SCAN"], "in the gap": ["HISS", "TASK"]}, "in_HSE06": {"both_charges_can_be_the_lowest": true, "mass_weighted_distortion_angstrom_root_u": 8.7, "note": "The two charges differ in their bonds, so the distortion and any relaxation energy include that rebonding, which may have a barrier.", "from the edges of GaAs, eV": {"over_valence": 1.35, "under_conduction": -0.1}, "from the edges of In₀.₅Ga₀.₅P, eV": {"over_valence": 1.7, "under_conduction": 0.06}, "at the fixed atoms of charge −1": {"vertical_level_eV": 0.87, "relaxation_energy_eV": 0.48}, "eV in a cell of twice the area": 1.32}}, {"charges": "−1/−2", "eV": {"HSE06": 1.56, "HISS": 1.82, "TASK": 1.6, "r²SCAN": 1.26}, "against GaAs": {"over the conduction edge": ["HSE06", "HISS", "TASK", "r²SCAN"]}, "in_HSE06": {"both_charges_can_be_the_lowest": true, "mass_weighted_distortion_angstrom_root_u": 10.5, "note": "The two charges differ in their bonds, so the distortion and any relaxation energy include that rebonding, which may have a barrier.", "from the edges of GaAs, eV": {"over_valence": 1.56, "under_conduction": -0.31}, "from the edges of In₀.₅Ga₀.₅P, eV": {"over_valence": 1.91, "under_conduction": -0.16}, "at the fixed atoms of charge −2": {"vertical_level_eV": 1.34, "relaxation_energy_eV": 0.22}, "eV in a cell of twice the area": 1.61}}], "U = E(q+1) + E(q−1) − 2E(q), in eV, by q": {"+1": {"HSE06": 0.11, "HISS": 0.15, "TASK": 0.12, "r²SCAN": 0.17}, "0": {"HSE06": 0.73, "HISS": 0.74, "TASK": 0.67, "r²SCAN": 0.64}, "−1": {"HSE06": 0.21, "HISS": 0.28, "TASK": 0.36, "r²SCAN": 0.21}}, "charge_states": [{"charge": "+2", "formation_energy_eV": {"HSE06": 1.87, "HISS": 1.83, "r²SCAN": 2.25}, "in_HSE06": {"net_spin_moment_mu_B": 0, "atoms": [{"atom": "P193", "bonds_angstrom": {"P159": 2.239, "P156": 2.239, "P139": 2.242, "P144": 2.242}, "bond_angles_degrees": [107.3, 107.6, 108.0, 108.0, 113.0, 113.0], "iao_charge": 0.47}], "new_bonds_angstrom": {"P139–P193": 2.24, "P144–P193": 2.24, "P156–P193": 2.24, "P159–P193": 2.24}, "largest_move_of_a_host_atom_angstrom": {"within 5 Å": 0.15, "beyond": 0.05}, "localised_orbitals": [{"eV": 0.78, "spin": "both", "filling": 0.0, "share_on_the_near_atoms": 0.7, "largest_shares": {"P193": 0.12, "P144": 0.12, "P139": 0.12, "P156": 0.08}}, {"eV": 1.16, "spin": "both", "filling": 0.0, "share_on_the_near_atoms": 0.64, "largest_shares": {"P193": 0.18, "P156": 0.06, "P159": 0.06, "Ga167": 0.05}}], "included_correction_for_periodic_images_eV": 0.14, "near_atoms_angstrom": {"P193": [-0.12, -0.18, -0.15], "P159": [1.11, 1.13, 1.18], "P139": [-1.36, 1.14, -1.47], "P156": [-1.36, -1.49, 1.18], "P144": [1.11, -1.5, -1.47], "Ga167": [-0.19, 2.65, 2.68], "In145": [2.72, 2.65, -0.18], "In161": [2.72, -0.23, 2.72], "In147": [-2.97, 2.65, -0.09], "Ga135": [-0.06, 2.65, -2.97], "Ga168": [-0.06, -3.01, 2.68], "In163": [-2.97, -0.13, 2.72], "In129": [2.72, -0.13, -3.0], "In146": [2.72, -3.01, -0.09], "In131": [-2.97, -0.23, -3.0], "Ga136": [-0.19, -3.01, -2.97], "In148": [-2.97, -3.01, -0.18]}}, "change of HSE06's formation energy in a cell of twice the area, eV": 0.0}, {"charge": "+1", "formation_energy_eV": {"HSE06": 2.38, "HISS": 2.49, "r²SCAN": 2.49}, "in_HSE06": {"net_spin_moment_mu_B": 1, "atoms": [{"atom": "P193", "bonds_angstrom": {"P159": 2.257, "P139": 2.259, "P156": 2.262, "P144": 2.558}, "bond_angles_degrees": [105.2, 106.2, 107.4, 108.5, 110.8, 118.6], "iao_charge": 0.29}, {"atom": "P144", "bonds_angstrom": {"Ga136": 2.367, "In146": 2.516, "In129": 2.529, "P193": 2.558}, "bond_angles_degrees": [105.0, 105.9, 106.8, 110.6, 111.1, 116.6], "iao_charge": -0.23, "iao_charge_in_the_clean_stack": -0.23}], "new_bonds_angstrom": {"P139–P193": 2.26, "P144–P193": 2.56, "P156–P193": 2.26, "P159–P193": 2.26}, "largest_move_of_a_host_atom_angstrom": {"within 5 Å": 0.16, "beyond": 0.07}, "hirshfeld_spins": {"P144": 0.31, "P193": 0.18, "P159": 0.1, "P139": 0.05}, "hyperfine_couplings_MHz": [{"atom": "P193", "isotope": "P-31", "isotropic": 2230.0, "principal_values": [2183.8, 2204.0, 2302.2]}, {"atom": "P144", "isotope": "P-31", "isotropic": 786.6, "principal_values": [675.0, 681.2, 1003.6]}, {"atom": "P159", "isotope": "P-31", "isotropic": 160.5, "principal_values": [126.5, 133.3, 221.6]}, {"atom": "Ga136", "isotope": "Ga-69", "isotropic": 70.9, "principal_values": [61.7, 63.3, 87.7]}], "localised_orbitals": [{"eV": 0.02, "spin": "up", "filling": 1.0, "share_on_the_near_atoms": 0.76, "largest_shares": {"P144": 0.26, "P193": 0.17, "P159": 0.09, "P139": 0.05}}, {"eV": 0.91, "spin": "down", "filling": 0.0, "share_on_the_near_atoms": 0.73, "largest_shares": {"P144": 0.21, "P193": 0.14, "P159": 0.09, "P139": 0.07}}], "included_correction_for_periodic_images_eV": 0.03, "near_atoms_angstrom": {"P193": [-0.1, -0.1, -0.08], "P159": [1.07, 1.25, 1.29], "P139": [-1.39, 1.18, -1.43], "P156": [-1.38, -1.44, 1.21], "P144": [1.18, -1.69, -1.63], "In145": [2.7, 2.64, -0.15], "In161": [2.69, -0.19, 2.71], "Ga167": [-0.19, 2.73, 2.73], "Ga135": [-0.07, 2.62, -2.94], "Ga168": [-0.08, -2.97, 2.65], "In147": [-2.98, 2.67, -0.08], "In163": [-2.98, -0.11, 2.73], "In129": [2.72, -0.22, -3.01], "In146": [2.72, -3.04, -0.17], "In131": [-2.92, -0.24, -2.97], "In148": [-2.93, -2.99, -0.18], "Ga136": [-0.11, -3.09, -3.03]}}, "change of HSE06's formation energy in a cell of twice the area, eV": 0.03, "higher_forms_without_the_electronic_search": {"r²SCAN": [{"eV_higher": 1.05, "net_spin_moment_mu_B": 1, "new_bonds_angstrom": {"P139–P193": 2.25, "P144–P193": 2.23, "P156–P159": 2.29, "P156–P193": 2.15}, "broken_bonds_angstrom": {"In148–P156": 3.63, "P156–Ga168": 2.71}}, {"eV_higher": 1.25, "net_spin_moment_mu_B": 1, "new_bonds_angstrom": {"P139–P159": 2.29, "P139–P193": 2.15, "P144–P193": 2.23, "P156–P193": 2.25}, "broken_bonds_angstrom": {"In131–P139": 3.57}}]}}, {"charge": "0", "formation_energy_eV": {"HSE06": 2.99, "HISS": 3.29, "r²SCAN": 2.9}, "in_HSE06": {"net_spin_moment_mu_B": 0, "atoms": [{"atom": "P193", "bonds_angstrom": {"P159": 2.249, "P139": 2.282, "P156": 2.294}, "bond_angles_degrees": [106.4, 108.2, 109.4], "iao_charge": 0.18}], "new_bonds_angstrom": {"P139–P193": 2.28, "P156–P193": 2.29, "P159–P193": 2.25}, "largest_move_of_a_host_atom_angstrom": {"within 5 Å": 0.28, "beyond": 0.22}, "localised_orbitals": [{"eV": 0.29, "spin": "both", "filling": 1.0, "share_on_the_near_atoms": 0.77, "largest_shares": {"P144": 0.3, "P193": 0.16, "P159": 0.09, "Ga136": 0.05}}], "included_correction_for_periodic_images_eV": 0.0, "near_atoms_angstrom": {"P193": [0.0, 0.0, 0.0], "P159": [1.04, 1.4, 1.42], "P139": [-1.37, 1.2, -1.38], "P156": [-1.36, -1.38, 1.22], "P144": [1.13, -1.82, -1.74], "In145": [2.69, 2.64, -0.12], "In161": [2.66, -0.14, 2.69], "Ga135": [-0.07, 2.6, -2.92], "Ga168": [-0.09, -2.92, 2.63], "In147": [-2.97, 2.67, -0.07], "Ga167": [-0.2, 2.83, 2.81], "In129": [2.68, -0.33, -2.99], "In163": [-2.97, -0.09, 2.72], "In146": [2.68, -3.04, -0.25], "In131": [-2.86, -0.26, -2.93], "In148": [-2.87, -2.95, -0.19], "Ga136": [-0.04, -3.2, -3.12]}}, "change of HSE06's formation energy in a cell of twice the area, eV": 0.06, "higher_forms_without_the_electronic_search": {"HSE06": [{"eV_higher": 0.07, "net_spin_moment_mu_B": 0, "new_bonds_angstrom": {"P139–P193": 2.21, "P144–P193": 2.25, "P159–P193": 2.24}}], "r²SCAN": [{"eV_higher": 0.1, "net_spin_moment_mu_B": 0, "new_bonds_angstrom": {"P139–P193": 2.26, "P156–P193": 2.25, "P159–P193": 2.22}}]}}, {"charge": "−1", "formation_energy_eV": {"HSE06": 4.34, "HISS": 4.84, "r²SCAN": 3.95}, "in_HSE06": {"net_spin_moment_mu_B": 1, "atoms": [{"atom": "P193", "bonds_angstrom": {"P139": 2.223, "P159": 2.305, "P144": 2.426}, "bond_angles_degrees": [113.9, 114.8, 128.2], "iao_charge": 0.01}], "new_bonds_angstrom": {"P139–P193": 2.22, "P144–P193": 2.43, "P159–P193": 2.31}, "largest_move_of_a_host_atom_angstrom": {"within 5 Å": 0.17, "beyond": 0.08}, "hirshfeld_spins": {"P193": 0.31, "P144": 0.17, "P159": 0.12}, "hyperfine_couplings_MHz": [{"atom": "P193", "isotope": "P-31", "isotropic": 1423.7, "principal_values": [1288.0, 1319.2, 1663.8]}, {"atom": "P144", "isotope": "P-31", "isotropic": 475.8, "principal_values": [420.9, 427.5, 579.2]}, {"atom": "P159", "isotope": "P-31", "isotropic": 204.2, "principal_values": [164.3, 169.0, 279.3]}, {"atom": "Ga136", "isotope": "Ga-69", "isotropic": 89.9, "principal_values": [83.7, 85.4, 100.7]}], "localised_orbitals": [{"eV": -0.07, "spin": "up", "filling": 1.0, "share_on_the_near_atoms": 0.72, "largest_shares": {"P193": 0.26, "P156": 0.11, "P144": 0.09, "P159": 0.07}}, {"eV": 0.09, "spin": "down", "filling": 1.0, "share_on_the_near_atoms": 0.75, "largest_shares": {"P193": 0.27, "P144": 0.11, "P156": 0.09, "P159": 0.08}}, {"eV": 0.89, "spin": "up", "filling": 1.0, "share_on_the_near_atoms": 0.76, "largest_shares": {"P193": 0.24, "P144": 0.18, "P159": 0.13, "P139": 0.05}}], "included_correction_for_periodic_images_eV": 0.05, "near_atoms_angstrom": {"P193": [0.52, 0.45, -0.72], "P159": [1.12, 1.35, 1.31], "P156": [-1.29, -1.5, 1.23], "P139": [-1.34, 1.32, -1.57], "P144": [1.17, -1.68, -1.67], "In161": [2.63, -0.19, 2.67], "In145": [2.72, 2.68, -0.14], "Ga167": [-0.18, 2.71, 2.74], "In147": [-2.95, 2.63, -0.08], "In163": [-2.9, -0.28, 2.68], "Ga168": [-0.23, -3.0, 2.66], "In146": [2.66, -3.02, -0.15], "In129": [2.71, -0.2, -2.99], "Ga135": [-0.1, 2.72, -3.02], "In131": [-2.89, -0.22, -2.92], "In148": [-2.87, -2.95, -0.03], "Ga136": [-0.11, -3.11, -3.01]}}, "change of HSE06's formation energy in a cell of twice the area, eV": 0.03}, {"charge": "−2", "formation_energy_eV": {"HSE06": 5.9, "HISS": 6.66, "r²SCAN": 5.22}, "in_HSE06": {"net_spin_moment_mu_B": 0, "atoms": [{"atom": "P193", "bonds_angstrom": {"P156": 2.218, "P159": 2.293, "P144": 2.559}, "bond_angles_degrees": [106.8, 113.1, 140.1], "iao_charge": -0.17}], "new_bonds_angstrom": {"P144–P193": 2.56, "P156–P193": 2.22, "P159–P193": 2.29}, "largest_move_of_a_host_atom_angstrom": {"within 5 Å": 0.33, "beyond": 0.18}, "localised_orbitals": [{"eV": 0.63, "spin": "both", "filling": 1.0, "share_on_the_near_atoms": 0.78, "largest_shares": {"P193": 0.23, "P144": 0.2, "P159": 0.11, "Ga136": 0.05}}, {"eV": 1.31, "spin": "both", "filling": 1.0, "share_on_the_near_atoms": 0.71, "largest_shares": {"P193": 0.3, "P144": 0.1, "P159": 0.09, "P139": 0.06}}], "included_correction_for_periodic_images_eV": 0.16, "near_atoms_angstrom": {"P193": [0.49, -0.49, 0.41], "P139": [-1.3, 1.18, -1.51], "P156": [-1.23, -1.53, 1.34], "P159": [1.15, 1.38, 1.56], "P144": [1.07, -1.8, -1.71], "In145": [2.63, 2.62, -0.1], "In161": [2.69, -0.2, 2.71], "In147": [-2.88, 2.61, -0.24], "In163": [-2.89, -0.12, 2.66], "In129": [2.6, -0.27, -2.95], "In146": [2.63, -2.97, -0.18], "Ga135": [-0.24, 2.64, -2.96], "Ga167": [-0.16, 2.83, 2.79], "In148": [-2.82, -2.89, -0.18], "Ga168": [-0.1, -3.05, 2.72], "In131": [-2.87, -0.09, -2.95], "Ga136": [-0.1, -3.16, -3.13]}}, "change of HSE06's formation energy in a cell of twice the area, eV": 0.08, "higher_forms_without_the_electronic_search": {"HSE06": [{"eV_higher": 0.04, "net_spin_moment_mu_B": 0, "new_bonds_angstrom": {"P144–P193": 2.2, "P156–P193": 2.28}}], "r²SCAN": [{"eV_higher": 0.05, "net_spin_moment_mu_B": 0, "new_bonds_angstrom": {"P139–P193": 2.21, "P144–P193": 2.54, "P159–P193": 2.34}}]}}], "agreement_of_the_functionals": {"formation_energies_of_one_sign": "5 of 5"}, "run_times": ["r²SCAN relaxation in our DFT code (192 atoms): 93 s on 16 vCPUs (AMD EPYC).", "search of the defect's forms with the learned potential PET-MAD, 2 runs (192 atoms): 85 to 107 s each on 16 vCPUs (AMD EPYC, Intel Xeon).", "r²SCAN single point with a search for lower states in our DFT code (192 atoms): 129 s on 32 vCPUs (AMD EPYC).", "r²SCAN rough single points on the proposed forms in our DFT code, 4 runs (192 atoms): 212 to 249 s each on 16 vCPUs (AMD EPYC 9755, Intel Xeon 6975P-C).", "r²SCAN relaxation in our DFT code, 28 runs (192 atoms): 11 to 28 s each on one H100.", "relaxations with a learned potential, and not DFT, 10 runs (192 atoms): 5 to 11 s each on one shared H100.", "r²SCAN single point with a search for lower states in our DFT code, 6 runs (192 atoms): 14 to 18 s each on one H100.", "HSE06 relaxation in our DFT code (192 atoms): 200 s on 32 vCPUs (AMD EPYC).", "HSE06 single point with a search for lower states in our DFT code (192 atoms): 57 s on one H200.", "HSE06 relaxation in our DFT code, 14 runs (192 to 384 atoms): 17 to 165 s each on one H100.", "HSE06 single point with a search for lower states in our DFT code, 11 runs (192 atoms): 48 to 53 s each on one H100.", "HISS single point with a search for lower states in our DFT code, 5 runs (192 atoms): 64 to 68 s each on one H100.", "HISS single point with a search for lower states in our DFT code (192 atoms): 77 s on one H200.", "TASK single point with a search for lower states in our DFT code, 5 runs (192 atoms): 14 to 17 s each on one H100.", "TASK single point with a search for lower states in our DFT code (192 atoms): 100 s on 32 vCPUs (AMD EPYC)."]}